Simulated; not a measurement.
{"series": "AlH3(N(CH3)3)* → AlH2(N(CH3)3)* + H* on Rh(111)", "what_changes": "the layer that covers the face", "about": "These values are gathered from the members' own records, and the series may have further members that aren't given here. A pair of members is compared in the methods that have both. The methods disagree on it if two put it in opposite orders, each by more than any stated margin, and it's otherwise too close to tell if one is within that margin. Signs are counted likewise. A percentage is null where the mean size is within the margin. Agreement between methods doesn't show that they're right.", "quantities": [{"quantity": "the top above the free molecule, in eV", "methods_and_checks": ["Plane-wave PAW DFT. rev-vdW-DF2 made the structures and vibrations, from starts that learned potentials proposed, and r²SCAN+rVV10, optB88-vdW and RPBE are single points on those structures. optB88-vdW is close kin to rev-vdW-DF2, so their agreement shows little. RPBE has no dispersion, so it binds large fragments too weakly, to the slab and to each other. A star marks what is adsorbed. Energies are electronic, with no zero-point energy unless they say so. PET-MAD ran with D3 dispersion. A covered cell keeps its whole layer, and no barrier to getting through that is counted. Against 15 barriers of small molecules on Ru, Rh, Ir and NiAl, derived from measurements (three are those of functionals that match molecular beams, one of them RPBE), the mean absolute error was 0.41 eV (46% of the mean size) in rev-vdW-DF2, 0.50 (55%) in r²SCAN+rVV10, 0.35 (39%) in optB88-vdW and 0.16 (18%) in RPBE. On average rev-vdW-DF2 put the 7 from the gas 0.56 eV (77%) too low, the 5 splittings on the surface 0.29 eV (31%) too low and the 3 recombinations 0.28 eV (22%) too high. In rev-vdW-DF2, 29 differences between them of over 0.2 eV (0.87 on average) were 58% off, and 86% had the right sign. So rev-vdW-DF2 missed our pass mark (0.2 eV and 25%, with differences under 50% off and 85% right in sign). RPBE met it. Trends between faces are barely tested. No measured case had a halogen, a precursor or a large ligand, or was on Mo or a silicide. That check is of clean faces. Among spectators only two values were checked, water's binding among O on Ru and CO's barrier to burning among O on Rh (with 0.44 of a layer, against the measured 0.5), and the mean absolute error was 0.18 eV (20% of the mean size) in rev-vdW-DF2, 0.33 (37%) in r²SCAN+rVV10, 0.18 (21%) in optB88-vdW and 0.27 (30%) in RPBE. These are too few for a pass."], "members": [{"member": "none", "rev-vdW-DF2": -3.98, "r²SCAN+rVV10": -4.59, "optB88-vdW": -3.78, "RPBE": -2.78}, {"member": "hfac*, 2 in the cell, or 1.3 a nm² (hfac is hexafluoroacetylacetonate, C5HO2F6)", "note": "Its own record lists doubts.", "rev-vdW-DF2": -4.58, "r²SCAN+rVV10": -5.13, "optB88-vdW": -4.49, "RPBE": -3.2}, {"member": "acac*, 3 in the cell, or 1.9 a nm² (acac is acetylacetonate, C5H7O2)", "note": "Its own record lists doubts.", "rev-vdW-DF2": -3.7, "r²SCAN+rVV10": -4.24, "optB88-vdW": -3.52, "RPBE": -2.14}, {"member": "Me-amd*, 4 in the cell, or 2.5 a nm² (Me-amd is N,N'-dimethylacetamidinate, C4H9N2)", "note": "Its own record lists doubts.", "rev-vdW-DF2": -3.09, "r²SCAN+rVV10": -3.7, "optB88-vdW": -3.02, "RPBE": -0.89}, {"member": "Cl*, 6 in the cell, or 6.0 a nm²", "note": "The saddle's mode hardly changes the reacting Al–H distance, so it's mainly another motion, such as a turn, a slide or an approach to the slab. Its own record lists doubts.", "rev-vdW-DF2": -3.46, "r²SCAN+rVV10": -4.02, "optB88-vdW": -3.44, "RPBE": -2.05}, {"member": "Al*, 12 in the cell, or 11.9 a nm²", "note": "Its own record lists doubts. ", "r²SCAN+rVV10": -2.03, "optB88-vdW": -0.89, "RPBE": -0.12}]}]}